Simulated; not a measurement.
{"formula": "Mg14ZnVO16", "space_group": "Pmmm", "property": "dielectric response", "method": {"name": "r²SCAN+U (U = 1 eV on V) finite displacements for the vibrations and the Born charges, by forces and Berry phases, and HSE06 perturbation theory for the electronic permittivity, at 0 K, in its magnetic order", "program": "dft", "known_error": "In our tests of this method on magnetic insulators in which HSE06 gave a value, most of them with a U, the electronic permittivity was typically 5% from the measured one (12 crystals, whose mean errors reached 10%), and the static one typically 7% (15, many measured at room temperature, whose mean errors reached 21%)."}, "notes": ["Perturbation theory here doesn't take r²SCAN with spin, so the electronic permittivity is HSE06's, on the same structure.", "But for a few atoms, the crystal's cell is nearly 16 copies of a smaller one. The smaller cell's bands and phonon branches are folded into this one's zone, so a gap may be direct, or a state or mode lie at Γ, only by that folding.", "The indices and the reflectance, at normal incidence, hold well below the gap and above the vibrations, and the polarisability is by Clausius and Mossotti's relation. A single permittivity is a mean over directions, and the single index and the reflectance follow from the mean electronic permittivity. The principal indices are listed lowest first, and the birefringence is their spread.", "Tensors have x along a and y in the plane of a and b, and a Born tensor is that of the atom at its site's listed position, with a row for each direction of the field. An element's sites are numbered in the structure's order.", "The listed frequencies are harmonic, at Γ and transverse, with each degenerate set given once. Stability away from Γ wasn't calculated.", "The remaining notes are on the crystal's structure and ground state.", "In our tests on oxides, the gap in r²SCAN with a U missed measured ones by 0.5 eV on average, and was about as often too wide as too narrow.", "r²SCAN+U can choose the wrong magnetic order, or give one to a crystal that really has none."], "structure": {"cell": {"a": 4.219, "b": 8.438, "c": 8.438}, "sites": [["Mg", "1a", 0, 0, 0], ["Mg", "1c", 0, 0, 0.5], ["Mg", "2o", 0.5, 0.25, 0], ["Mg", "2p", 0.5, 0.2492, 0.5], ["Mg", "2s", 0.5, 0, 0.2499], ["Mg", "2t", 0.5, 0.5, 0.2489], ["Mg", "4u", 0, 0.2496, 0.2494], ["Zn", "1e", 0, 0.5, 0], ["V", "1g", 0, 0.5, 0.5], ["O", "1b", 0.5, 0, 0], ["O", "1d", 0.5, 0, 0.5], ["O", "1f", 0.5, 0.5, 0], ["O", "1h", 0.5, 0.5, 0.5], ["O", "2m", 0, 0.2461, 0], ["O", "2n", 0, 0.2451, 0.5], ["O", "2q", 0, 0, 0.2498], ["O", "2r", 0, 0.5, 0.2473], ["O", "4v", 0.5, 0.2507, 0.25]], "relaxed_in": "r²SCAN+U (U = 1 eV on V)", "starting_structure": "a calculated one from the Materials Project"}, "values": {"static_permittivity": 10.3, "electronic_permittivity": 3.17, "ionic_permittivity": 7.1, "refractive_index": 1.78, "principal_refractive_indices": [1.774, 1.781, 1.79], "birefringence": 0.015, "reflectance_below_the_gap": 0.079, "electronic_polarisability_Å3_per_formula_unit": 30.1, "static_permittivity_tensor": [[10.4, 0, 0], [0, 10.3, 0], [0, 0, 10.2]], "electronic_permittivity_tensor": [[3.2, 0, 0], [0, 3.15, 0], [0, 0, 3.17]], "born_charges_e": [{"site": "Mg1", "mean": 2.02, "tensor": [[1.97, 0, 0], [0, 2.12, 0], [0, 0, 1.97]]}, {"site": "Mg2", "mean": 2.05, "tensor": [[1.98, 0, 0], [0, 2.18, 0], [0, 0, 1.98]]}, {"site": "Mg3", "mean": 2.0}, {"site": "Mg4", "mean": 2.0, "tensor": [[2.04, 0, 0], [0, 2.03, 0], [0, 0, 1.94]]}, {"site": "Mg5", "mean": 2.01, "tensor": [[1.99, 0, 0], [0, 2.06, 0], [0, 0, 1.99]]}, {"site": "Mg6", "mean": 1.99, "tensor": [[2.04, 0, 0], [0, 1.89, 0], [0, 0, 2.05]]}, {"site": "Mg7", "mean": 2.0, "tensor": [[1.97, 0, 0], [0, 2.01, 0.04], [0, 0.05, 2.02]]}, {"site": "Zn", "mean": 2.31, "tensor": [[2.35, 0, 0], [0, 2.16, 0], [0, 0, 2.41]]}, {"site": "V", "mean": 1.71, "tensor": [[1.79, 0, 0], [0, 1.58, 0], [0, 0, 1.76]]}, {"site": "O1", "mean": -2.02, "tensor": [[-2.0, 0, 0], [0, -2.09, 0], [0, 0, -1.99]]}, {"site": "O2", "mean": -2.02, "tensor": [[-1.97, 0, 0], [0, -2.11, 0], [0, 0, -1.97]]}, {"site": "O3", "mean": -2.08, "tensor": [[-2.43, 0, 0], [0, -1.84, 0], [0, 0, -1.97]]}, {"site": "O4", "mean": -1.95, "tensor": [[-2.68, 0, 0], [0, -1.55, 0], [0, 0, -1.62]]}, {"site": "O5", "mean": -2.05, "tensor": [[-1.97, 0, 0], [0, -2.21, 0], [0, 0, -1.98]]}, {"site": "O6", "mean": -1.96, "tensor": [[-1.81, 0, 0], [0, -2.28, 0], [0, 0, -1.79]]}, {"site": "O7", "mean": -2.02, "tensor": [[-1.98, 0, 0], [0, -2.1, 0], [0, 0, -1.98]]}, {"site": "O8", "mean": -2.02, "tensor": [[-1.8, 0, 0], [0, -1.69, 0], [0, 0, -2.58]]}, {"site": "O9", "mean": -1.98, "tensor": [[-1.98, 0, 0], [0, -1.98, -0.02], [0, -0.02, -1.98]]}], "infrared_active_frequencies_cm-1": [159, 163, 176, 194, 223, 230, 253, 264, 269, 273, 287, 287, 287, 295, 314, 328, 329, 341, 345, 351, 360, 365, 370, 385, 391, 392, 394, 404, 405, 412, 413, 413, 421, 423, 427, 428, 433, 437, 440, 441, 445, 457, 464, 477, 492, 495, 502, 534, 537, 539, 547, 565, 575, 603, 609], "permittivity_that_each_adds": [0.06, 0.12, 0.01, 0.01, 0.02, 0.07, 0.03, 0.02, 0.01, 0.02, 0.0, 0.0, 0.0, 0.03, 0.03, 0.01, 0.06, 0.0, 0.06, 0.0, 0.02, 0.0, 0.0, 1.84, 1.83, 1.67, 0.2, 0.26, 0.22, 0.01, 0.01, 0.01, 0.02, 0.06, 0.03, 0.02, 0.0, 0.0, 0.0, 0.0, 0.0, 0.05, 0.06, 0.0, 0.0, 0.05, 0.05, 0.02, 0.03, 0.0, 0.06, 0.0, 0.0, 0.0, 0.0], "other_optical_frequencies_cm-1": [212, 212, 214, 215, 261, 262, 314, 314, 322, 322, 326, 340, 341, 363, 372, 373, 373, 373, 391, 400, 409, 410, 411, 416, 417, 444, 444, 454, 454, 474, 488, 492, 492, 494, 580, 607, 634, 635], "highest_polar_longitudinal_frequency_cm-1": 712}, "ground_state": {"method": "r²SCAN+U", "program": "dft", "energy_above_hull_meV_per_atom": 26, "magnetic_order": "antiferromagnetic"}, "notes_on_the_results": {"notes": ["Of the 7.10 that the ions add to the mean permittivity, 1.84 comes from the vibration at 385 cm⁻¹ (kinetic energy 56% O and 43% Mg), 1.83 from that at 391 cm⁻¹ (56% O and 44% Mg) and 1.67 from that at 392 cm⁻¹ (55% O and 45% Mg). The lowest vibration that adds 0.1 or more is at 163 cm⁻¹ (74% Zn and 12% Mg), and adds 0.12. The polar vibrations' mean frequency, weighted by what each adds and taken over inverse squares, is 369 cm⁻¹.", "The lowest optical vibration's kinetic energy is 77% Zn and 13% Mg, and the highest one's 75% O and 25% Mg.", "The structure's symmetry forbids piezoelectricity.", "For comparison, the crystal was relaxed again and calculated wholly in PBEsol, with a U of 2.4 eV on V. Its volume there is 0.5% larger. Its gap on the k-mesh is then 1.71 eV. That gives a mean electronic permittivity of 3.52 and a static one of 11.0, with the lowest vibration at 152 cm⁻¹. That relaxation, and any run in PBEsol with phonons or Berry phases, count in this record's times, but not in its values."]}, "run_times": {"this_property": ["r²SCAN+U finite-difference Γ-point phonons with their ground state (64 atoms, 36 k-points, spin-polarised): 64 min on 16 vCPUs (Intel Xeon).", "r²SCAN+U single point with Berry-phase polarisation, 49 runs (64 atoms, 4×4×4 k-mesh, spin-polarised): 58 s to 5.0 min each on 16 vCPUs, summing to 2.1 h.", "HSE06 single point (64 atoms, 16 k-points, spin-polarised): 5.3 min on 16 vCPUs (Intel Xeon).", "HSE06 DFPT permittivity and Born charges with their ground state (64 atoms, 16 k-points, further k-points of its own for the field's response, spin-polarised): 57 min on 32 vCPUs (Intel Xeon).", "PBEsol+U single point, 2 runs (64 atoms, spin-polarised): 17 s (16 k-points) and 38 s (90 k-points) on 16 vCPUs (Intel Xeon).", "PBEsol+U relaxation (64 atoms, 16 k-points, spin-polarised, 5 steps): 36 s on 16 vCPUs (Intel Xeon).", "PBEsol+U single point with band energies, 2 runs (64 atoms, 90 k-points, spin-polarised): 2.1 min (bands at 17 k-points) and 3.7 min (bands at 51 k-points) on 16 vCPUs (Intel Xeon).", "PBEsol+U DFPT Γ-point phonons, permittivity and Born charges with their ground state (64 atoms, 36 k-points, further k-points of its own for the field's response, spin-polarised): 18 min on 16 vCPUs (Intel Xeon).", "Together these used 89 vCPU-hours."]}}